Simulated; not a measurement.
{"formula": "VWFe4", "space_group": "P-3m1", "property": "magnetocrystalline anisotropy and orbital moments", "method": {"name": "r²SCAN with spin–orbit coupling, in the projected form, by second variation, summed by tetrahedra, without the spins' canting", "program": "dft", "known_error": "On 20 ferromagnetic metals in our tests, given their measured structures and orders, it had the measured easy direction for 16 and the anisotropy constant within a factor of two for 10, but another order can reverse its sign. r²SCAN has no unique form for spins that can tilt. On 60 random magnets with small cells, in the DFT code but with smearing, older PAW data and coarser k-meshes, the spin–orbit part in its multicollinear form, which we trust less, differed from the projected form's by a median of 21%, and had the other sign for 6."}, "notes": ["In the calculated order, spins are parallel out to 2.42 Å, and opposed in all of the Fe3–V pairs at 2.75 Å and in all of the Fe1–V pairs at 2.81 Å. An element's sites are numbered as they come in the structure. The real crystal's pattern can be another.", "The anisotropy field is 2K/M, the magnetic hardness is √(K/μ₀M²), and the bound on the energy product is for a coercivity as large as that field.", "With so heavy an element, second variation can be a third off a self-consistent result.", "The anisotropy is for 0 K, and includes the dipolar energy. We haven't tested the orbital moments against measurements.", "The remaining notes are on the crystal's structure and ground state.", "r²SCAN puts the magnetic metals Cr, Fe and Co too low in energy beside many of their compounds, so one that has been made can seem unstable, most of all where that element is among its competing phases.", "r²SCAN can give a metal moments that are too large, or that the real one lacks, and can choose the wrong order."], "values": {"anisotropy_constant_MJ_per_m3": 1.21, "anisotropy_energy_meV_per_magnetic_atom": 0.12, "easy_axis": "c", "direction_is_clear_of_the_k_point_error": true, "anisotropy_field_T": 2.7, "magnetic_hardness_parameter": 1.11, "bound_on_the_energy_product_kJ_per_m3": 245, "spin_magnetisation_T": 1.11, "orbital_moments_μB": {"spins along c": {"V": -0.071, "W": -0.038, "Fe1": 0.057, "Fe2": 0.116, "Fe3": 0.065}, "spins along a": {"V": -0.101, "W": -0.08, "Fe1": 0.063, "Fe2": 0.064, "Fe3": 0.077}}}, "structure": {"cell": {"a": 4.776, "c": 7.755}, "sites": [["V", "2d", "1/3", "2/3", 0.0708], ["W", "2d", "1/3", "2/3", 0.4492], ["Fe", "1a", 0, 0, 0], ["Fe", "1b", 0, 0, 0.5], ["Fe", "6i", 0.1691, 0.8309, 0.7529]], "relaxed_in": "r²SCAN", "starting_structure": "a guess, made by putting other elements into another crystal's structure, and relaxing or resizing it with learned potentials"}, "ground_state": {"method": "r²SCAN", "program": "dft", "energy_above_hull_meV_per_atom": 192, "magnetic_order": "ferrimagnetic"}, "notes_on_the_results": {"notes": ["Spin–orbit coupling is added to the collinear state by second variation. In r²SCAN the spin moments within atomic spheres are V −2.09, W 0.13, Fe1 2.37, Fe2 2.60, Fe3 2.49 μB. The magnetic atoms are taken to be those of V, Fe1, Fe2 and Fe3.", "The easy axis is c. Spins at right angles to it, along a, cost 0.116 meV per magnetic atom more, so K = 1.21 MJ/m³, to within about 0.28 from the k-points and how they are summed.", "In meV per magnetic atom, the energy along a less that along c is made of +0.175 from spin–orbit coupling in second variation with smearing, −0.054 from removing the smearing and −0.005 from the dipolar fields between the atoms (without a sample's shape). Half the change in each element's spin–orbit energy is V +0.007, W +0.126, Fe +0.079. That splits what two elements cause together equally between them, and would add up to the first part if second order were exact.", "Orbital moments are means over a site's atoms, projected on orthogonalised (Löwdin) atomic orbitals, in second variation, and positive where parallel to the atom's spin.", "The dipolar part is summed over the spin density of the run without spin–orbit coupling. It leaves out each atom's field on itself, taking an atom to be all the points that lie nearest to it.", "In its projected form, r²SCAN sees the spin density only along the direction that is being tested, so a tilt of the spins away from that direction has no exchange field. Symmetry lets the spins cant when they lie along some of these directions. The projected form leaves out the energy of that canting, which can exceed the whole anisotropy, and reverse its sign.", "The finest k-mesh has 7,776 points. The directions' energies are summed on it by tetrahedra, which have no smearing but converge more slowly with the k-mesh. The density, the spin and orbital moments and the elements' shares have a Gaussian smearing of 0.1 eV. The PAW data and the cutoff, of 561 eV, are the defaults of the DFT code."]}, "run_times": {"this_property": ["r²SCAN single point (12 atoms, 288 k-points, spin-polarised): 56 s on 4 vCPUs (Intel Xeon).", "NumPy and SciPy, dipolar sum over the spin density: 11 s on 4 vCPUs (Intel Xeon).", "r²SCAN single point with force-theorem magnetic anisotropy, continued from the converged state, 2 runs (12 atoms, 288 k-points, spin-polarised): 10 min (2,304-point k-mesh for the non-self-consistent bands) and 24 min (7,776-point k-mesh for the non-self-consistent bands) on 4 vCPUs (Intel Xeon).", "Together these used 2.3 vCPU-hours."]}}